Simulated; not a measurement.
{"formula": "CaCN2", "space_group": "R-3m", "property": "elastic stiffness", "method": {"name": "r²SCAN, from the stresses under strains of about 1% with the atoms relaxed, at 0 K", "program": "dft", "known_error": "In our tests of r²SCAN on semiconductors and insulators without moments, the bulk modulus was typically 6% from the measured one (167 crystals), and the shear modulus 4%, mostly too high (57)."}, "notes": ["The constants are the independent ones, in Voigt's notation, with x along a and y in the plane of a and b.", "The first three moduli are a polycrystal's, as Hill's means of Reuss's and Voigt's bounds, and they give the sound speeds and the Debye temperature. The hydrostatic bulk modulus is a single crystal's, in the limit of zero pressure. The minimum conductivity is Cahill's estimate of what vibrations alone would carry in the same solid fully disordered, at high temperature, and isn't the crystal's.", "An elastically stable crystal can still have unstable vibrations.", "The remaining notes are on the crystal's structure and ground state.", "The gap in r²SCAN is typically 20 to 30% too narrow, by our tests."], "caution": "Some of these results are doubtful; see the notes after them.", "values": {"bulk_modulus_GPa": 75.5, "shear_modulus_GPa": 19.1, "young_modulus_GPa": 52.9, "poisson_ratio": 0.38, "elastically_stable": true, "elastic_constants_GPa": {"C11": 105, "C12": 38.2, "C13": 56.1, "C33": 217, "C44": 5.7, "C14": -3.4}, "density_g_per_cm3": 2.3, "hydrostatic_bulk_modulus_GPa": 70.1, "bulk_modulus_bounds_GPa": [70.1, 80.8], "shear_modulus_bounds_GPa": [10.9, 27.4], "universal_anisotropy_index": 7.7, "bulk_over_shear_modulus": 3.95, "young_moduli_along_x_y_z_GPa": [80.8, 80.8, 173], "linear_compressibilities_along_x_y_z_per_TPa": [6.5, 6.5, 1.25], "longitudinal_sound_speed_km_per_s": 6.63, "transverse_sound_speed_km_per_s": 2.88, "mean_sound_speed_km_per_s": 3.26, "debye_temperature_K": 398, "minimum_lattice_thermal_conductivity_W_per_m_K": 1.2}, "measured": ["Measured: density 2.29 g/cm³ (hexagonal, 298 K).", "Measured: density 2.3 g/cm³ (given as specific gravity)."], "structure": {"cell": {"a": 3.683, "c": 14.795}, "sites": [["Ca", "3a", 0, 0, 0], ["C", "3b", 0, 0, 0.5], ["N", "6c", 0, 0, 0.417]], "relaxed_in": "r²SCAN", "starting_structure": "a measured one from the Crystallography Open Database"}, "ground_state": {"method": "r²SCAN", "program": "dft", "energy_above_hull_meV_per_atom": 0, "magnetic_order": "none"}, "notes_on_the_results": {"notes": ["The crystal is so anisotropic that its polycrystal's shear modulus, and what follows from that, is only a rough guide."]}, "run_times": {"this_property": ["r²SCAN relaxation in a fixed cell for the elastic constants, 5 runs (4 atoms, 320 k-points): from 4 s (1 step) to 15 s (4 steps) on 4 vCPUs (AMD EPYC), summing to 59 s."]}}